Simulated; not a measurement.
{"formula": "HoTe3", "space_group": "Cmcm", "property": "Seebeck coefficient against doping and temperature", "of": {"carriers": "holes"}, "method": {"name": "Boltzmann equation at a constant relaxation time, on HSE06's bands without spin–orbit coupling, as our own script fitted them to its levels and r²SCAN's", "program": "Our DFT code and BoltzTraP2 26.3.1", "known_error": "In our tests on five undoped semimetals at 300 K, it had the wrong sign in two, and missed the measured coefficients by 8 to 79 μV/K, while it gave another, Fe₂VAl, a false gap of about 1 eV. In later tests with our DFT code on ScAs and WSi₂, whose bands overlap by over 1 eV, it had the right signs, and missed their small coefficients by up to 7 μV/K. Our only test on a doped crystal whose bands overlap by over 0.1 eV in r²SCAN was Cu₃SbSe₄, which is really a semiconductor, and there it missed measured coefficients by up to 370 μV/K. Those tests were with spin–orbit coupling."}, "notes": ["Each mass is that of one parabolic band with as many holes and the same conductivity or Seebeck coefficient. Those are of the holes alone, and count the undoped crystal's own among them.", "While one sign of carrier conducts, the coefficient depends on how the relaxation time changes with energy, and not on its length. The second set of values has scattering in proportion to the density of states, which in doped crystals missed measurements by more, nearly always falling short, and sometimes had the wrong sign. Among undoped semimetals it had the measured sign in CoSi, NbP, NbAs, TaAs and ScAs, but on r²SCAN's bands not in Fe₂VAl.", "Doping only moves the Fermi level in the static crystal's bands, which is crude at 10²¹ per cm³. Phonon drag and polarons are left out, and whether the crystal can be so doped or so heated isn't calculated.", "The remaining notes are on the crystal's structure and ground state.", "Ho is calculated as trivalent, with its 4f electrons held in the core, so their moment and levels are left out. Its PAW file is pslibrary's, regenerated with an added f projector that was set by agreement with VASP.", "The ground state's values with spin–orbit coupling are our DFT code's without it, plus the changes that VASP finds in r²SCAN, since our DFT code can't add it with our PAW files that hold 4f electrons in the core."], "caution": "Some of these results are doubtful; see the notes after them.", "structure": {"cell": {"a": 4.255, "b": 25.567, "c": 4.351}, "sites": [["Ho", "4c", 0, 0.1703, 0.25], ["Te", "4c", 0, 0.2941, 0.25], ["Te", "4c", 0, 0.5731, 0.25], ["Te", "4c", 0, 0.9267, 0.25]], "relaxed_in": "r²SCAN+rVV10", "starting_structure": "a measured one from the Crystallography Open Database"}, "values": {"seebeck_coefficient_microvolt_per_K": null}, "ground_state": {"method": "r²SCAN+rVV10", "program": "our DFT code", "energy_above_hull_meV_per_atom": 0, "magnetic_order_without_4f_moments": "none"}, "notes_on_the_results": {"notes": ["The interpolation misses further points by about 64 meV and puts a band edge 65 meV beyond every calculated level, which is more than our check allows. So the figures are only a guide, and aren't counted as this crystal's values.", "The bands are r²SCAN's, corrected by a fit to HSE06's own levels at 100 k-points. Near the edges the fit misses a point that is left out of it by about 25 meV, on average.", "The bands have an overlap of 4.62 eV, against an overlap of 4.32 eV in r²SCAN. A narrow gap or an overlap can change much with the method, and these results with it. The 4f electrons of Ho are held in the core. That leaves out their moments, which would scatter the carriers, and their levels, which may lie in the gap and trap them.", "Within 0.3 eV of their top, the valence bands have maxima at a point near k = (0.36, 0.31, 0.5) (4 valleys) and at a point near k = (0.5, 0.5, 0.36) (4 valleys, 0.12 eV lower). Here k is in the reciprocal axes of the conventional cell. Near the conduction band's bottom the fit misses one of HSE06's own levels by 36 meV. Valleys with a barrier of under 15 meV between them count as one.", "These bands leave out spin–orbit coupling, which our DFT code can't give with the PAW files that we made to hold 4f in the core. It would change the coefficient wherever it splits or moves a band's edge. In VASP's r²SCAN, the bands have an overlap of 4.13 eV with it, and an overlap of 4.30 eV without.", "BoltzTraP2 interpolated the bands from 805 k-points that symmetry leaves distinct, and misses further points in and around the overlap by about 64 meV.", "If the real crystal has a gap, even HSE06 may leave it too narrow or closed, since the structure was relaxed without one, which can move the bonds that set it.", "The undoped crystal's own electrons and holes change the coefficient by 10 μV/K or more up to 10²⁰ per cm³ at 300 K, up to 10²¹ at 600 K and up to 10²¹ at 900 K, and the second set's often at heavier doping and lower temperature too. Those values, of which some even have their sign reversed, hang on the overlap, and on giving electrons and holes the same relaxation time.", "The undoped values hang on the overlap, and the coefficient above all on the assumption that electrons and holes have the same relaxation time.", "The values without an axis are for grains of all orientations side by side. It can conduct under 5% as well along b as it does at best, so the coefficient there is of little use, and a few carriers of the other sign can set it.", "The highest power factor is sought among the dopings of 10¹⁷ to 10²¹ per cm³ that give the coefficient the carriers' own sign, and leave the Fermi level within 0.5 eV of the overlap. At 600 and 900 K there is no such doping. At 300 K its coefficient is under 100 μV/K in size, so the carriers' own conduction of heat would leave a poor thermoelectric."]}, "run_times": {"this_property": ["Our DFT code, r²SCAN single point, 2 runs (8 atoms): 15 s (60 k-points) and 48 s (480 k-points) on 4 vCPUs (Intel Xeon).", "Our DFT code, r²SCAN single point with band energies, 7 runs (8 atoms): from 8 s to 37 s (both of those: 240 k-points, bands at 125 k-points) on 16 vCPUs, summing to 2.6 min.", "Our DFT code, r²SCAN single point with band energies, 4 runs (8 atoms, 240 k-points): from 31 s (bands at 41 k-points) to 49 s (bands at 50 k-points) on 4 vCPUs (Intel Xeon), summing to 2.6 min.", "Gaussian-process model of a hybrid's correction to the bands, 5 runs: 1 to 2 s each on 4 vCPUs (AMD EPYC), summing to 9 s.", "Our DFT code, HSE06 single point with band energies, 4 runs (8 atoms, 30 k-points, light settings): from 2.2 min (bands at 20 k-points) to 5.4 min (bands at 28 k-points) on 16 vCPUs, summing to 14 min.", "BoltzTraP2, band interpolation and Boltzmann transport (8 atoms, 22 bands, 805 irreducible k-points): 39 s on 4 vCPUs (AMD EPYC).", "BoltzTraP2, band interpolation and search for valleys (8 atoms, 22 bands, 805 irreducible k-points): 33 s on 4 vCPUs (AMD EPYC).", "Together these used 4.7 vCPU-hours."]}}